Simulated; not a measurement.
{"film": "amorphous In–Ga–Zn oxide (In:Ga:Zn = 2:1:1)", "defect": "one H in an oxygen vacancy", "method": "Plane-wave PAW DFT in VASP 6.6.1, with the potentials In_d, Ga_d_GW, Zn, O and H, at 450 eV, in a periodic amorphous cell of about 72 metal atoms, made self-consistent at the one k-point (¼, ¼, ¼). Each run begins with a rough one in PBEsol, which in a charged cell gives a BRMIX warning, as it starts from neutral atoms. Every run is a single point at a structure that r²SCAN relaxed in our DFT code, in a cell that a learned potential had quenched. A defect's structure is a minimum from a search about one site. It needn't be the lowest there, nor its charge the stable one. The cell has one defect for about 100 O, and a uniform background cancels any charge. Its O are matched to the perfect film's by the least movement, which also names any vacant site, and a distance from the defect is from the nearest of that site and its H. r²SCAN and LAK are meta-GGAs, and HSE06 is a screened hybrid. A quadrupole coupling, as NMR sees it, is C_Q = eQV_zz/h, where V_zz is the largest principal value in size of the electric field gradient at the nucleus, with the atoms at rest and no spin. η is that tensor's asymmetry, from 0 to 1, and near 1 the sign of C_Q means little. Q is 2.85783 for ²H, −25.58 for ¹⁷O, 772 for ¹¹⁵In, 107 for ⁷¹Ga and 122 for ⁶⁷Zn, in mb (Pyykkö, Mol. Phys. 116, 1328, 2018), the last good to 8%. The cores are frozen, so their polarisation is left out. The atoms described are any H, any hydroxyl's O, the nearest metal to any H on metal and, where electrons are trapped, the nearby metal or pair of metals whose spheres gain most s electrons in r²SCAN. Beside an H, those must also match the metals that hold the electrons in our DFT code. If that leaves no O or no metal, the most changed one is added, which is that within 4 Å whose 1s level the defect moves most, up or down. In, Ga and Zn count as bonded to O within 2.65, 2.35 and 2.5 Å, and to H within 2.45, 2.2 and 2.25, and H to O within 1.3.", "film's_making": "The film is modelled by 8 cubic, periodic and stoichiometric cells of 171 atoms, with no surface and no hydrogen of their own. A learned potential cooled each from a melt, at 10 K/ps from 1,900 to 700 K, at no pressure. r²SCAN relaxed the cells to zero pressure, though a cube keeps a shear stress of about 1 GPa, and aged them: it put a vacancy (neutral, and +2) or a proton at each O, or a hydride beside each metal atom, relaxed, undid that and relaxed again, and kept any form that was over 0.04 eV lower with no O–O or metal–metal bond. A wider search can still find lower ones. A sputtered or ALD film isn't made so, and its structure may differ.", "known_errors": "Against PySCF's r²SCAN with all electrons in 11 small molecules, the gradients at In, Ga and Zn were on average 10 to 12% too small with the usual potentials, and 2 to 4% with semicore ones, which free the next s and p shells. With either they were about 4% too small at O, and 3% too large at H. In four cells of amorphous InGaZnO₄, semicore potentials raised In's by 10%, Ga's by 9% and Zn's by 4%. No value here is corrected for that. In five defects' cells with the usual potentials, a cutoff of 600 eV or four k-points moved an element's in r²SCAN by under 1% on average. No larger cell was tried, and no second code has repeated a film.", "lab_check": "Against seven measured couplings of Zn, Ga and O in crystalline oxides and hydroxides, r²SCAN's median miss was 20%, which misses our bar of 15%, LAK's 20% and HSE06's 18%. r²SCAN's were 20 to 26% too small at three Ga, 43% at the one Zn, and up to 17% too large at three O. With semicore potentials, which we tried afterwards, its median miss was 18%. We found none at In or H, or in a film.", "series": "Quadrupole couplings: single H atoms in oxygen vacancies in amorphous In–Ga–Zn oxide (In:Ga:Zn = 2:1:1)", "cell": {"name": "cell 4, site 79", "atoms_with_no_defect": "In36 Ga18 Zn18 O99", "side_Å": 13.0, "film's_density_g/cm³": 6.1}, "charge": "−1", "hydrogen_is": "H on metal", "metals_about_the_vacant_site_in_the_perfect_film": "In2Ga", "atoms_within_4_Å_of_the_defect_or_described_below,_by_their_numbers_in_this_cell,_xyz_in_Å": "the vacant site: -0.06 1.41 0.62; H 170: 0.00 0.00 0.00; Ga 42: 0.76 0.76 -1.17; In 12: -0.65 0.24 1.98; In 29: -1.03 3.22 1.57; O 98: 1.17 -0.69 -2.21; O 142: -0.07 2.23 -1.85; Zn 61: 2.41 1.86 1.47; O 95: -2.41 -0.55 0.97; Zn 54: -2.24 -1.37 -0.71; O 99: 2.47 1.17 -0.46; O 146: 1.13 3.34 2.26; O 156: 1.75 0.03 2.38; O 81: -2.40 0.17 -1.92; O 167: -0.91 -2.48 -1.61; O 80: 0.98 -2.79 1.10; Zn 56: -2.99 1.56 -0.62; O 127: -2.93 2.93 0.76; In 22: 1.01 -3.12 -0.95; Zn 62: -0.36 -1.30 -3.23; O 90: -0.84 2.08 4.06; O 93: 3.10 -1.90 -0.30; O 155: -0.60 5.02 0.37; O 164: -0.90 -1.43 3.33; Ga 46: 3.66 -0.22 -0.88; In 26: -1.17 4.35 -1.52; Ga 52: 0.74 3.02 4.03; In 6: 2.78 -1.94 1.96; O 114: 3.16 3.67 0.55; In 35: -1.64 1.56 -3.25", "about_this_form": ["A wider search in r²SCAN has since found a lower form at this site and charge.", "In r²SCAN this form's highest filled level lies over the conduction edge or within 0.3 eV of it, so in a larger cell the band may take its electrons.", "Its H is bonded as at charge +1, and metals nearby trap the two further electrons. Except in Ga-rich films with no In, such forms nearly always lie over their site's form at +1 in HSE06, even with the Fermi level at the conduction edge."], "nuclei": [{"nucleus": "²H of atom 170", "is": "an H on metal", "neighbours_(and_how_many_O_each_metal_has)": "Ga at 1.59 Å (3 O), In at 2.10 Å (3 O); nearest O at 2.60 and 2.65 Å", "C_Q_MHz": {"r²SCAN": 0.082, "LAK": 0.085, "HSE06": 0.083}, "η": {"r²SCAN": 0.1, "LAK": 0.1, "HSE06": 0.11}}, {"nucleus": "¹⁷O of atom 98", "is": "the most changed O within 4 Å", "neighbours_(and_how_many_O_each_metal_has)": "Ga at 1.83 Å (3 O), Zn at 1.93 Å (4 O), Zn at 1.99 Å (5 O)", "from_the_defect_Å": 2.6, "in_the_perfect_film": "Ga at 1.84 Å (4 O), Zn at 1.99 Å (5 O), Zn at 2.04 Å (5 O), In at 2.64 Å (6 O)", "moved_from_there_Å": 0.44, "in_the_perfect_film_in_r²SCAN": {"C_Q_MHz": -4.23, "η": 0.28}, "C_Q_MHz": {"r²SCAN": 3.6, "LAK": 3.36, "HSE06": 3.74}, "η": {"r²SCAN": 0.95, "LAK": 0.98, "HSE06": 0.95}}, {"nucleus": "⁷¹Ga of atom 42", "is": "the nearest metal to an H on metal", "neighbours": "O at 1.82, 1.83 and 1.90 Å; H at 1.59 Å; nearest metal Ga at 3.07 Å", "from_the_defect_Å": 1.59, "in_the_perfect_film": "O at 1.82, 1.84, 1.87 and 1.90 Å; nearest metal Zn at 3.09 Å", "moved_from_there_Å": 0.32, "in_the_perfect_film_in_r²SCAN": {"C_Q_MHz": 21.0, "η": 0.63}, "C_Q_MHz": {"r²SCAN": 14.9, "LAK": 14.9, "HSE06": 15.4}, "η": {"r²SCAN": 0.9, "LAK": 0.91, "HSE06": 0.91}}, {"nucleus": "¹¹⁵In of atom 12", "is": "a metal with a share of the trapped electrons", "neighbours": "O at 2.17, 2.18 and 2.44 Å; H at 2.10 Å; nearest metal In at 3.03 Å", "from_the_defect_Å": 1.89, "in_the_perfect_film": "O at 2.08, 2.10, 2.19, 2.22 and 2.24 Å; nearest metal Zn at 3.31 Å", "moved_from_there_Å": 0.37, "s_electrons_gained_in_r²SCAN": 0.17, "in_the_perfect_film_in_r²SCAN": {"C_Q_MHz": 356, "η": 0.68}, "C_Q_MHz": {"r²SCAN": 253, "LAK": -263, "HSE06": -274}, "η": {"r²SCAN": 0.97, "LAK": 0.94, "HSE06": 0.99}}, {"nucleus": "¹¹⁵In of atom 29", "is": "a metal with a share of the trapped electrons", "neighbours": "O at 2.08, 2.11, 2.21 and 2.27 Å; nearest metal In at 3.03 Å", "from_the_defect_Å": 2.26, "in_the_perfect_film": "O at 2.05, 2.15, 2.15, 2.19, 2.25 and 2.63 Å; nearest metal Ga at 2.99 Å", "moved_from_there_Å": 0.15, "s_electrons_gained_in_r²SCAN": 0.1, "in_the_perfect_film_in_r²SCAN": {"C_Q_MHz": -210, "η": 0.62}, "C_Q_MHz": {"r²SCAN": 201, "LAK": 207, "HSE06": 215}, "η": {"r²SCAN": 0.13, "LAK": 0.07, "HSE06": 0.13}}], "other_atoms_within_4_Å": {"columns": "the atom (and its neighbours), its distance from the defect in Å, C_Q in MHz in the perfect film in r²SCAN, the same here in r²SCAN, LAK and HSE06, and η here in r²SCAN", "rows": ["O 142 (In3Ga) 2.60 -3.40 -3.76 -3.60 -3.91 0.88", "Zn 61 (5 O) 2.65 4.9 -4.3 -4.3 -4.2 0.22", "O 95 (In2Zn) 2.65 4.82 4.74 4.46 4.89 0.26", "Zn 54 (4 O) 2.72 -24.2 -23.0 -23.2 -24.5 0.64", "O 99 (InGa2Zn) 2.76 -2.95 -2.73 -2.66 -2.79 0.74", "O 146 (InGaZn2) 2.80 -0.92 -0.97 -0.99 -1.12 0.91", "O 156 (In2Zn2) 2.88 1.29 1.94 1.86 2.04 0.33", "O 81 (InZn3, was InZn4) 3.08 1.74 1.72 1.57 1.80 0.38", "O 167 (In2Zn2) 3.09 1.67 -1.32 -1.21 -1.53 0.88", "O 80 (In3) 3.16 4.04 5.49 5.03 5.84 0.07", "Zn 56 (4 O) 3.19 24.5 32.6 33.2 33.0 0.31", "O 127 (In2Zn) 3.25 -5.38 -5.28 -4.89 -5.55 0.78", "In 22 (5 O, was 6 O) 3.41 -242 -268 -266 -283 0.10", "Zn 62 (4 O, was 5 O) 3.50 34.0 37.9 38.5 38.0 0.39", "O 90 (Ga2Zn, was In2GaZn) 3.60 3.88 3.76 3.67 4.06 0.91", "O 93 (In2Ga2) 3.65 2.72 -2.78 -2.69 -2.82 0.83", "O 155 (In2Ga) 3.66 5.89 5.89 5.43 6.21 0.65", "O 164 (In3Zn) 3.73 -2.65 -2.28 -2.12 -2.39 0.74", "Ga 46 (4 O) 3.77 5.9 -5.2 -5.2 -5.4 0.31", "In 26 (5 O) 3.80 -285 -301 -298 -317 0.85", "Ga 52 (4 O) 3.86 -19.1 18.8 18.9 19.6 0.70", "In 6 (6 O) 3.91 -188 -196 -195 -207 0.59", "O 114 (In2Zn2) 3.93 -3.71 -3.84 -3.64 -4.03 0.77", "In 35 (6 O) 3.96 -153 -190 -190 -199 0.34"]}, "run_times": ["r²SCAN ground state, with core levels and field gradients, in VASP, 2 runs (171 atoms): 772 to 851 s each on 16 vCPUs (AMD EPYC).", "LAK ground state, with core levels and field gradients, in VASP (171 atoms): 789 s on 16 vCPUs (AMD EPYC).", "HSE06 ground state, with core levels and field gradients, in VASP (171 atoms): 2,939 s on 16 vCPUs (Intel Xeon)."]}